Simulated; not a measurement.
{"property": "formation energy and charge levels of a defect in a 2D semiconductor or insulator", "host": "monolayer SnO (litharge type)", "formula": "SnO", "defect": "an adatom of F", "symbol": "F_ad", "series": ["Adatoms on monolayer SnO, with what is put in changing", "Monolayers with F as an adatom, with the host changing"], "method": "Plane-wave PAW DFT in our DFT code, on a free-standing monolayer that repeats only in its plane, with no symmetry and no vibrations. r²SCAN+rVV10 made 92 rough relaxations in a cell of 64 sites at one k-point, from different sites, remade bonds, random moves and net spins, and from the lowest neutral shapes among 120 relaxations in the learned potential PET-MAD and in another. r²SCAN+rVV10 relaxed the lowest few at each charge in the main cell of 100 sites at Γ, and HSE06, which has no dispersion here, relaxed the lowest few of those, and each charge's shape at the next. r²SCAN+rVV10 also tried HSE06's lowest. rev-vdW-DF2 relaxed only r²SCAN+rVV10's lowest, or failing that HSE06's. Each of these three functionals has its own lattice, which is held. Forces were brought under 0.025 eV/Å. The charges from −2 to +2 were tried. The screened hybrid is a single point on HSE06's structure. It is r²SCAN with a share of exact exchange that follows the sheet's calculated screening, from 21% at short range to 100% at long range. Spin–orbit coupling is only in the values that name it, which are single points with any moment along the normal. Each listed charge's lowest state in the main cell was tested by our DFT code's search for lower electronic states. A charged cell is corrected to a lone defect by our own form of the dielectric-slab correction (after Komsa and others, Phys. Rev. X 4, 031044), with r²SCAN+rVV10's static polarisabilities and the far atoms' potentials.", "lab_check_and_known_error": "This kind missed its lab check for levels, sites and ionisation energies, and passed it for the type of doping. The levels were measured by tunnelling in Mo and W dichalcogenides on substrates, while these sheets are free, and are themselves uncertain by 0.1 to 0.35 eV. With spin–orbit shifts added, HSE06's one-electron levels missed 21 measured depths by 0.30 eV on average (14% of the gap, against a mark of 10%), mostly by being shallower, and ordered 87% of clearly different pairs rightly. Its charge transition levels missed 12 by 0.29 eV (15%), the screened hybrid's by 0.27 (14%), and both ordered only 55% rightly. HSE06 had the measured type of doping in 24 of 26 cases, and the site, shape or spin in 10 of 14, some of them measured on thicker crystals, and two hosts' ionisation energies missed by 3% on average. Before doubtful measurements were set aside those were 25 of 29, 10 of 15 and, for three hosts, 6%. No formation energy was checked against a measurement. In r²SCAN+rVV10, and mostly in Mo and W dichalcogenides, a cell about twice as large moved formation energies and levels by 0.02 eV on average (under 1% of the mean energy or gap), though a shallow carrier's can move by 0.2. In that functional VASP repeated 49 formation energies to 0.02 eV on average (0.7% of their mean size), and 99 levels to under 0.01 eV (0.3% of the gap). In 59 cases from across this kind, a search with three times the starts found an HSE06 state that was over 0.1 eV lower (4% of a typical gap) at 10 of 195 charges, by up to 0.85 eV, though at none in a Mo or W dichalcogenide.", "definitions": "A defect counts as named while its guests stay near their sites and no other atom leaves its own by most of a bond. Other defects of the same atoms, such as swaps, weren't searched in full. Charge transition levels are thermodynamic, between the lowest shapes and spins found at each charge, and include the weakly screened energy of charging a sheet in vacuum. Of the band gaps, only the screened hybrid's and G₀W₀'s have that energy too, so a level just beyond another method's edge (a negative depth) can be inside a free sheet's gap. The screened hybrid's depths can be a few tenths of an eV too large, as its gap is mostly wider than G₀W₀'s and lacks spin–orbit coupling. A substrate or a dielectric would narrow the gap, and make donors and acceptors shallower. A carrier spreads over the cell if its mean weight on the outer half of the atoms is over 60% of that on all. A charge that is only such a carrier isn't counted, and a method that doesn't hold a charge has no value for its levels. A defect that is positive at mid-gap acts as a donor, and one that is negative as an acceptor, while a neutral one may still be a deep trap. There two charges are given where a level lies within 0.1 eV, and a neutral defect's spread carrier counts as given up. The screening length is 2π times the in-plane polarisability. One-electron levels are Kohn–Sham eigenvalues above that method's valence band, aligned by the far atoms with no charge correction. They're among the ten bands on either side of the last filled one, less those that spread over the cell. Without spin or spin–orbit coupling each holds two electrons. HSE06's solid reservoirs have r²SCAN+rVV10's cells, which are scaled to its own minimum unless they hold layers, chains or molecules. In a limit that is rich in one of the host's elements, the monolayer sets the other's, and no further compound is considered. A method in which the monolayer is unstable against its elements has no such limits. Heights count from the bent sheet, and nearest atoms are in Å from the defect's middle, with z along the normal. Moments are Hirshfeld's. A small v is a vacancy.", "notes": ["The defects' structures include a slight distortion of the whole sheet.", "At the charge +2, r²SCAN+rVV10 didn't hold a further hole at the defect.", "In the screened hybrid the charge -2 isn't listed as stable, since it's the lowest only at Fermi levels where the perfect sheet itself traps carriers, or within 0.05 eV of those."], "host_values": {"lattice_constants_Å": {"HSE06": [3.778], "r²SCAN+rVV10": [3.755], "rev-vdW-DF2": [3.815]}, "bonds_in_HSE06_Å": {"Sn–O": [2.22]}, "band_gap_eV": {"HSE06": 3.99, "screened hybrid": 5.62, "r²SCAN+rVV10": 3.42, "rev-vdW-DF2": 3.05, "r²SCAN+rVV10 with spin–orbit coupling": 3.41, "G₀W₀ from r²SCAN, on HSE06's structure": 5.5}, "valence_band_from_the_vacuum_eV": {"HSE06": -6.1, "screened hybrid": -7.05, "r²SCAN+rVV10": -5.85, "rev-vdW-DF2": -5.58, "r²SCAN+rVV10 with spin–orbit coupling": -5.86}, "static_screening_length_in_r²SCAN+rVV10_Å": 35.6, "carriers_trapped_by_the_perfect_sheet": {"about": "In the same cells and methods, the sheet with no defect was searched for a pair of holes or of electrons that traps itself, from joined atoms and broken bonds, and in HSE06 for a single carrier, from a few distortions. A positive depth means that they are lower trapped than in the band, and a negative one that the state is metastable. No barrier to trapping was calculated, and none of this was checked against a measurement.", "states": [{"carriers": "an electron", "structure_in_HSE06": "Of the host's atoms, these have drawn apart: O–Sn from 2.22 to 3.40 Å (×2). The sheet bends by 0.2 Å across the cell. The largest moment is 0.62 μB, on Sn.", "transition": "(0/-1)", "below_the_conduction_band_eV": {"HSE06": 0.28, "screened hybrid": 0.99}}, {"carriers": "two electrons", "structure_in_HSE06": "Of the host's atoms, these have drawn together: Sn–Sn from 3.78 to 2.96 Å. Of the host's atoms, these have drawn apart: O–Sn from 2.22 to 3.37 Å (×2) and O–Sn from 2.22 to 3.41 Å (×2). The sheet bends by 0.2 Å across the cell.", "transition": "(0/-2)", "below_the_conduction_band_eV": {"HSE06": 0.14, "screened hybrid": 0.84, "r²SCAN+rVV10": -0.21}}, {"carriers": "a hole", "structure_in_HSE06": "No bond is made or broken. The largest moment is 0.52 μB, on Sn.", "transition": "(+1/0)", "above_the_valence_band_eV": {"HSE06": 0.01, "screened hybrid": 0.78}}, {"carriers": "two holes", "structure_in_HSE06": "One O lies 0.25 Å from the sheet's middle plane, with 1 O at 1.45 Å and 2 Sn at 2.18 and 2.20 Å. A site of O is empty, and around it Sn–Sn is 3.74, 3.85, 3.89, 4.02, 4.16 and 4.33 Å, against 3.54 and 3.78 Å in the perfect sheet. Of the host's atoms, these have drawn apart: O–Sn from 2.22 to 2.68 Å and O–Sn from 2.22 to 2.90 Å. The sheet bends by 0.3 Å across the cell.", "transition": "(+2/0)", "above_the_valence_band_eV": {"HSE06": -1.02, "screened hybrid": -0.39, "r²SCAN+rVV10": -1.55}}]}, "formation_energy_eV_per_formula_unit": {"HSE06": -2.35, "r²SCAN+rVV10": -2.63, "rev-vdW-DF2": -2.62}}, "formation_energy_when_neutral_eV": {"from F₂ gas": {"HSE06": -2.08, "r²SCAN+rVV10": -2.34, "rev-vdW-DF2": -2.14}}, "energy_released_as_the_free_neutral_atom_joins_the_sheet_eV": {"HSE06": 2.86, "r²SCAN+rVV10": 3.2, "rev-vdW-DF2": 3.32}, "charge_with_the_Fermi_level_at_mid_gap": {"HSE06": "-1", "screened hybrid": "-1", "r²SCAN+rVV10": "-1", "rev-vdW-DF2": "-1"}, "charges_stable_within_the_gap": {"HSE06": [1, -1], "screened hybrid": [1, -1]}, "charge_transition_levels": [{"transition": "(+1/0)", "from_the_vacuum_eV": {"HSE06": -4.12, "screened hybrid": -4.32, "r²SCAN+rVV10": -4.52, "rev-vdW-DF2": -4.38, "r²SCAN+rVV10 with spin–orbit coupling": -4.52}, "above_the_valence_band_eV": {"HSE06": 1.98, "screened hybrid": 2.74, "r²SCAN+rVV10": 1.33, "rev-vdW-DF2": 1.2, "r²SCAN+rVV10 with spin–orbit coupling": 1.34}, "below_the_conduction_band_eV": {"HSE06": 2.02, "screened hybrid": 2.88, "r²SCAN+rVV10": 2.08, "rev-vdW-DF2": 1.84, "r²SCAN+rVV10 with spin–orbit coupling": 2.07}, "notes_on_the_results": {"caution": ["In HSE06 the charge 0 is never the lowest (negative U)."]}}, {"transition": "(0/-1)", "from_the_vacuum_eV": {"HSE06": -4.96, "screened hybrid": -5.08, "r²SCAN+rVV10": -4.95, "rev-vdW-DF2": -4.9, "r²SCAN+rVV10 with spin–orbit coupling": -4.96}, "above_the_valence_band_eV": {"HSE06": 1.14, "screened hybrid": 1.98, "r²SCAN+rVV10": 0.9, "rev-vdW-DF2": 0.69, "r²SCAN+rVV10 with spin–orbit coupling": 0.9}, "below_the_conduction_band_eV": {"HSE06": 2.85, "screened hybrid": 3.64, "r²SCAN+rVV10": 2.51, "rev-vdW-DF2": 2.36, "r²SCAN+rVV10 with spin–orbit coupling": 2.51}, "notes_on_the_results": {"caution": ["In HSE06 the charge 0 is never the lowest (negative U)."]}}, {"transition": "(-1/-2)", "from_the_vacuum_eV": {"HSE06": -1.82, "screened hybrid": -1.9, "r²SCAN+rVV10": -1.78, "rev-vdW-DF2": -1.68, "r²SCAN+rVV10 with spin–orbit coupling": -1.81}, "above_the_valence_band_eV": {"HSE06": 4.28, "screened hybrid": 5.15, "r²SCAN+rVV10": 4.07, "rev-vdW-DF2": 3.9, "r²SCAN+rVV10 with spin–orbit coupling": 4.05}, "below_the_conduction_band_eV": {"HSE06": -0.29, "screened hybrid": 0.47, "r²SCAN+rVV10": -0.65, "rev-vdW-DF2": -0.85, "r²SCAN+rVV10 with spin–orbit coupling": -0.65}, "notes_on_the_results": {"caution": ["In HSE06 and the screened hybrid the perfect sheet's own level for trapped electrons is deeper than this one or within 0.2 eV of it, so in this step the defect holds them little better, if at all."]}}, {"transition": "(+1/-1)", "from_the_vacuum_eV": {"HSE06": -4.54, "screened hybrid": -4.7, "r²SCAN+rVV10": -4.73, "rev-vdW-DF2": -4.64, "r²SCAN+rVV10 with spin–orbit coupling": -4.74}, "above_the_valence_band_eV": {"HSE06": 1.56, "screened hybrid": 2.36, "r²SCAN+rVV10": 1.12, "rev-vdW-DF2": 0.94, "r²SCAN+rVV10 with spin–orbit coupling": 1.12}, "below_the_conduction_band_eV": {"HSE06": 2.43, "screened hybrid": 3.26, "r²SCAN+rVV10": 2.3, "rev-vdW-DF2": 2.1, "r²SCAN+rVV10 with spin–orbit coupling": 2.29}}], "agreement_of_the_methods": "HSE06, r²SCAN+rVV10 and rev-vdW-DF2 agree on the sign of the formation energy from the elements, and span 0.26 eV, or 11% of the largest. HSE06, screened hybrid, r²SCAN+rVV10 and rev-vdW-DF2 agree on its charge at mid-gap. From the vacuum, the 4 functionals' (+1/0) levels span 0.40 eV, or 10% of HSE06's gap. From the vacuum, the 4 functionals' (0/-1) levels span 0.18 eV, or 5% of HSE06's gap. From the vacuum, the 4 functionals' (-1/-2) levels span 0.22 eV, or 6% of HSE06's gap. From the vacuum, the 4 functionals' (+1/-1) levels span 0.19 eV, or 5% of HSE06's gap.", "states": [{"charge": 1, "method": "HSE06", "net_spin_μB": 0, "structure": "One F lies 1.39 Å beyond the sheet's outer plane of atoms, in line with a site of Sn along the normal, with 1 Sn at 1.91 Å. The sheet bends by 0.2 Å across the cell.", "Bader_charges_e": ["F -0.74"], "one_electron_levels_in_the_gap_eV": {"HSE06": ["3.43: empty, 56% on Sn, 38% on O, 7% on F", "3.87 (×2): empty, 71% on Sn, 29% on O", "3.91: empty, 70% on Sn, 29% on O"], "r²SCAN+rVV10 with spin–orbit coupling": ["2.72 (×2): empty", "3.29 (×2): empty", "3.33 (×2): empty"]}, "charge_correction_eV": 0.72, "nearest_atoms": ["F 0.00 0.00 2.33", "Sn 0.00 0.00 0.42", "O -1.88 0.34 -0.20", "O 0.34 1.88 -0.20", "O -0.34 -1.89 -0.20", "O 1.88 -0.34 -0.20"]}, {"charge": 0, "method": "HSE06", "net_spin_μB": 1, "structure": "One F lies 1.11 Å beyond the sheet's outer plane of atoms, leaning from its nearest atom, with 1 Sn at 2.06 Å.", "largest_moments_μB": ["Sn 0.52", "F 0.13", "O 0.11", "O 0.11"], "Bader_charges_e": ["F -0.80"], "one_electron_levels_in_the_gap_eV": {"HSE06": ["0.47: up, filled, 55% on Sn, 32% on O, 13% on F", "2.34: down, empty, 56% on Sn, 30% on O, 14% on F"], "r²SCAN+rVV10 with spin–orbit coupling": ["0.00 (×2): filled", "0.31: filled", "1.56: empty"]}, "nearest_atoms": ["F 0.00 0.00 2.23", "Sn -1.14 1.16 0.96", "O -1.24 -0.65 -0.15", "O 0.67 1.25 -0.14", "Sn -1.30 -2.44 1.17", "Sn 2.46 1.31 1.16", "O 0.66 -2.54 0.07", "O 2.56 -0.65 0.06"], "next_states_found": [{"higher_by_eV": {"HSE06": 0.0}, "net_spin_μB": 1, "structure": "One F lies 1.26 Å beyond the sheet's outer plane of atoms, leaning from its nearest atom, with 1 Sn at 2.03 Å."}, {"higher_by_eV": {"HSE06": 0.09}, "net_spin_μB": 1, "structure": "One F lies 1.08 Å beyond the sheet's outer plane of atoms, leaning from its nearest atom, with 1 Sn at 2.04 Å. Of the host's atoms, these have drawn apart: O–Sn from 2.22 to 3.10 Å (×2). The sheet bends by 0.1 Å across the cell."}]}, {"charge": -1, "method": "HSE06", "net_spin_μB": 0, "structure": "One F lies 1.12 Å beyond the sheet's outer plane of atoms, leaning from its nearest atom, with 1 Sn at 2.06 Å. Of the host's atoms, these have drawn apart: O–Sn from 2.22 to 3.05 Å (×2).", "Bader_charges_e": ["F -0.83"], "one_electron_levels_in_the_gap_eV": {"HSE06": ["0.09: filled, 60% on Sn, 40% on O", "0.19: filled, 60% on Sn, 40% on O"], "r²SCAN+rVV10 with spin–orbit coupling": ["0.03 (×2): filled", "0.11 (×2): filled", "0.20 (×2): filled"]}, "charge_correction_eV": 0.74, "nearest_atoms": ["F 0.00 0.00 2.39", "Sn 1.34 -1.34 1.59", "O 1.68 0.28 0.25", "O -0.29 -1.68 0.25", "Sn 1.53 2.30 1.28", "Sn -2.31 -1.53 1.28", "O -0.26 2.16 0.05", "O -2.16 0.26 0.05", "Sn -2.13 2.13 1.29", "Sn -0.25 0.25 -0.99"]}, {"charge": -2, "method": "HSE06", "net_spin_μB": 1, "structure": "One F lies 1.36 Å beyond the sheet's outer plane of atoms, leaning from its nearest atom, with 1 Sn at 2.04 Å. Of the host's atoms, these have drawn apart: O–Sn from 2.22 to 3.30 Å (×2) and O–Sn from 2.22 to 3.45 Å (×2). The sheet bends by 0.2 Å across the cell.", "largest_moments_μB": ["Sn 0.61", "Sn 0.05", "Sn 0.05"], "Bader_charges_e": ["F -0.83"], "one_electron_levels_in_the_gap_eV": {"HSE06": ["0.01: up, filled, 62% on Sn, 38% on O", "0.11: up, filled, 61% on Sn, 39% on O", "0.20 (×2): up, filled, 60% on Sn, 40% on O", "2.12: up, filled, 80% on Sn, 20% on O", "3.84: up, empty, 73% on Sn, 26% on O", "0.03 (×2): down, filled, 62% on Sn, 38% on O", "0.05: down, filled, 64% on Sn, 35% on O", "0.13: down, filled, 62% on Sn, 38% on O", "0.21 (×2): down, filled, 60% on Sn, 40% on O", "3.57: down, empty, 78% on Sn, 22% on O", "3.95: down, empty, 73% on Sn, 27% on O"], "r²SCAN+rVV10 with spin–orbit coupling": ["0.02 (×3): filled", "0.07 (×4): filled", "0.15 (×2): filled", "0.25 (×3): filled", "0.28: filled", "2.00: filled", "3.10: empty", "3.27: empty", "3.38: empty"]}, "charge_correction_eV": 2.95, "nearest_atoms": ["F 0.00 0.00 2.66", "Sn 1.34 -1.33 1.89", "O -0.29 -1.97 0.73", "O 1.97 0.29 0.73", "Sn -2.25 -1.46 1.34", "Sn 1.46 2.26 1.34", "Sn -2.12 2.13 1.19"], "next_states_found": [{"higher_by_eV": {"HSE06": 0.31}, "net_spin_μB": 1, "structure": "One F lies 1.00 Å beyond the sheet's outer plane of atoms, leaning from its nearest atom, with 1 Sn at 2.14 Å. Of the host's atoms, these have drawn apart: O–Sn from 2.22 to 2.70 Å, O–Sn from 2.22 to 3.06 Å and O–Sn from 2.22 to 3.56 Å. The sheet bends by 0.2 Å across the cell."}]}], "lowest_neutral_shapes_of_the_search": [{"method": "r²SCAN+rVV10, roughly, in the small cell", "above_the_lowest_eV": 0.0, "net_spin_μB": 1, "structure": "One F lies 0.99 Å beyond the sheet's outer plane of atoms, leaning from its nearest atom, with 1 Sn at 2.09 Å."}, {"method": "r²SCAN+rVV10, roughly, in the small cell", "above_the_lowest_eV": 0.15, "net_spin_μB": 1, "structure": "One F lies 1.00 Å beyond the sheet's outer plane of atoms, leaning from its nearest atom, with 1 Sn at 2.06 Å. Of the host's atoms, these have drawn apart: O–Sn from 2.21 to 3.04 Å (×2)."}, {"method": "r²SCAN+rVV10, roughly, in the small cell", "above_the_lowest_eV": 0.21, "net_spin_μB": 1, "structure": "One F lies 0.41 Å beyond the sheet's outer plane of atoms, in line with a site of Sn on the sheet's far side along the normal, with 1 Sn at 2.16 Å. The sheet bends by 0.2 Å across the cell."}], "run_times": ["r²SCAN+rVV10 single point in our DFT code (64 atoms): 26 s on 4 vCPUs (AMD EPYC).", "r²SCAN+rVV10 rough relaxations of the search, up to eight in turn, in our DFT code, 16 runs (65 atoms): 154 to 8,496 s each on 4 vCPUs (AMD EPYC, Intel Xeon).", "relaxations with a learned potential, and not DFT (65 atoms): 6 s on one shared H100.", "relaxations with the learned potential PET-MAD, and not DFT (65 atoms): 224 s on 16 vCPUs (AMD EPYC).", "r²SCAN+rVV10 single point in our DFT code, 6 runs (100 to 101 atoms): 32 to 345 s each on 16 vCPUs (AMD EPYC, Intel Xeon).", "r²SCAN+rVV10 relaxation in our DFT code, 12 runs (101 atoms): 71 to 903 s each on 16 vCPUs (AMD EPYC, Intel Xeon).", "HSE06 single point in our DFT code (100 atoms): 16 s on one H200.", "HSE06 relaxation in our DFT code, 15 runs (101 atoms): 13 to 105 s each on one H100.", "HSE06 search for a lower electronic state in our DFT code, 5 runs (101 atoms): 33 to 46 s each on one H100.", "r²SCAN+rVV10 search for a lower electronic state in our DFT code, 4 runs (101 atoms): 208 to 356 s each on 16 vCPUs (Intel Xeon).", "screened hybrid single point in our DFT code (100 atoms): 31 s on one H200.", "screened hybrid single point with a search for a lower electronic state in our DFT code, 4 runs (101 atoms): 40 to 106 s each on one H100.", "rev-vdW-DF2 single point in our DFT code (100 atoms): 28 s on 16 vCPUs (AMD EPYC).", "rev-vdW-DF2 relaxation with a search for a lower electronic state in our DFT code, 4 runs (101 atoms): 103 to 507 s each on 16 vCPUs (AMD EPYC, Intel Xeon).", "r²SCAN+rVV10 spin–orbit single point in our DFT code (100 atoms): 14 s on one H100.", "r²SCAN+rVV10 spin–orbit single point with a search for a lower electronic state in our DFT code, 4 runs (101 atoms): 15 to 31 s each on one H100."]}